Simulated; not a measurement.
{"formula": "YScCu2As4", "space_group": "P4mm", "property": "surface energy and work function", "of": {"face": "(0 0 1)", "terminations": ["half a plane of As, with Sc at 2.18 Å beneath it as cut", "half a plane of As, with Y at 2.35 Å beneath it as cut"]}, "method": {"name": "r²SCAN on a slab", "program": "dft", "known_error": "In our r²SCAN tests, work functions were 0.2 eV too low on average and up to 0.7 (37 faces of 16 crystals), and five elements' mean surface energies within 21% of measurement; compounds' are untested."}, "notes": ["The surface stress is rough: in our test on one face of a metal, it went from 0.8 to 1.9 N/m with the mesh and the thickness.", "The cut leaves half of one plane on each side, and a face that ends in a whole plane can have very different values.", "The cut breaks 13.6 As–As (2.71 Å), 13.6 Sc–As (2.90 Å) and 13.6 Y–As (3.03 Å) bonds per nm², for the two new faces together.", "The slab's two sides differ, so its energy and stress are their means, and any pair of numbers is in the order of the terminations.", "The slab is bare and stoichiometric. A learned potential (PET-OMat) chose its cut and starting positions, from which r²SCAN relaxed it, with its middle held. A reconstruction may have been missed, and no other thickness was tried."], "values": {"mean_surface_energy_J_per_m2": 0.95, "work_function_eV": [5.06, 5.11], "mean_tensile_surface_stress_averaged_over_directions_N_per_m": 0.6, "outer_atoms_move_out_from_slab_middle_A": [{"As": {"least": -0.24, "greatest": 0.16}}, {"As": {"least": -0.2, "greatest": 0.15}}]}, "structure": {"cell": {"a": 3.828, "c": 9.723}, "sites": [["Y", "1a", 0, 0, 0], ["Sc", "1b", 0.5, 0.5, 0.4658], ["Cu", "2c", 0.5, 0, 0.7248], ["As", "1a", 0, 0, 0.5629], ["As", "1b", 0.5, 0.5, 0.8882], ["As", "2c", 0.5, 0, 0.2419]], "relaxed_in": "r²SCAN", "starting_structure": "a calculated one from the Open Quantum Materials Database", "slab": {"atoms": 32, "thickness_A": 19.4, "surface_cell": {"a": 3.83, "b": 7.66, "gamma": 90.0}}}, "ground_state": {"method": "r²SCAN", "program": "dft", "energy_above_hull_meV_per_atom": 14, "magnetic_order": "none"}, "notes_on_the_results": {"notes": ["Another cut of this face gives 1.29 J/m², as the mean of its two sides."]}, "run_times": {"this_property": ["The learned potential PET-OMat, first guess at the structure, which DFT may not use (8 atoms): 6 s on 4 vCPUs (AMD EPYC).", "The learned potential PET-OMat, screening and relaxations of candidate slabs, 3 runs (at most 112 atoms): from 21 s (1 face) to 2.4 min (12 faces) on 16 vCPUs, summing to 3.4 min.", "r²SCAN relaxation in a fixed cell, 5 runs (cell with vacuum): from 35 s (16 atoms, 100 k-points, 4 steps) to 4.7 min (64 atoms, 15 k-points, 6 steps) on 16 vCPUs (Intel Xeon), summing to 13 min.", "r²SCAN single point, 7 runs: from 36 s (16 atoms, 225 k-points, cell with vacuum) to 3.0 min (32 atoms, 120 k-points, cell with vacuum) on 16 vCPUs, summing to 9.2 min.", "r²SCAN single point, 3 runs (8 atoms): from 62 s (1,575 k-points) to 3.1 min (1,650 k-points) on 4 vCPUs (Intel Xeon), summing to 6.0 min.", "Together these used 7.2 vCPU-hours.", "These runs were for 5 cuts of its faces together."]}}